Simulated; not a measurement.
{"what": "The passage of one Nb atom through monolayer h-BN with a divacancy.", "series": ["Metals through monolayer h-BN with a divacancy (the metal changes)", "Nb through openings in monolayer h-BN (the opening changes)", "Nb through sheets with a divacancy (the sheet changes)"], "method": "Plane-wave PAW DFT in our DFT code, with a smooth cutoff about 510 eV, Gaussian smearing of 0.01 eV, a dipole correction and a search for lower electronic states at each minimum and top. Structures, and every value that names no other method, are from r²SCAN+rVV10 on Γ alone, at its own lattice constant. The values of HSE06+rVV10, rev-vdW-DF2, RPBE are single points at those structures, and not their own minima or saddles. HSE06's rVV10 has our DFT code's own fitted damping. RPBE has no dispersion. The periodic cell is neutral, with one guest, and the sheet free-standing, with no substrate, metal film or field. Energies are static, with no zero-point or thermal terms, and with collinear spin and no spin–orbit coupling.", "search": "The learned potential PET-MAD-S 1.6 proposed the structures: it dropped the atom on up to ten spots of each face (or of one, where they're alike) and put it at 16 random places in the sheet, all within 2.5 Å of the defect's middle, and relaxed 15 ways through, of which 1 had its minima relaxed in DFT. The minima and tops given here were then relaxed in r²SCAN+rVV10, with every atom free and the cell fixed, the tops by a climbing elastic band. The atom was also dropped into the widest channel in r²SCAN+rVV10 itself. The path is the lowest over all those hops, which may be joined through copies by symmetry. Hops that looked far lower than the highest weren't climbed. No path was tried on which the atom stays behind in place of one of the sheet's, so a lower route may exist.", "lab_check": "The barriers are unchecked, as we found no measured one for a metal's passage through a known opening. Against related measurements, mostly on supported sheets or bulk crystals, r²SCAN+rVV10 missed two of our marks. Taking a top under the free atom's energy plus 0.3 eV as passable, it gave 4 of 5 reported outcomes (3 of them inferred with DFT's help), but not the only one that was blocked, Au at bilayer silica. For K on graphene it gave a binding 46% (0.46 eV) stronger, and a height just over 7% lower, than those on graphite, against marks of 25% and 7%. It met our marks on 6 bond lengths in graphene's holes (1.2% off on average; 4 are EXAFS fits of N-doped carbon powders) and on adatoms' sites and magnetism (5 of 6 right, but not Co's site).", "known_errors": "The search can miss a lower path or minimum. A second one, with other random starts and twice the effort, moved 5 of 58 random cases' barriers by over 0.1 eV: one down by 0.4 eV (53%), and four up by 8 to 14%. Another learned potential led DFT to a barrier over 0.1 eV lower in 2 of 27 (by 4 to 5%), and to such a deeper minimum in 1 of 28 (by 7% of its binding). Cells about twice as large moved 10 barriers by 0.05 eV on average (1.5% of their mean, but 45% of the smallest), and their binding energies by up to 7%, though the cases that depend most on the k-mesh weren't among them. In 4 cases VASP, on the same structures, differed by up to 0.02 eV in the barrier (at most 8%) and up to 0.13 eV in the binding energy (29% of that one).", "definitions": "A minimum counts if the guest has pulled none of the sheet's atoms from its place and lies within 3.3 Å of the defect's axis, or else only where no other was found. A landing is the lowest such one that an atom dropped from that side relaxed into, which can lie within the sheet, or at which the proposed paths stopped at over 0.5 Å from the middle on that side, if the way from there has the same top. A barrier is the path's top over that landing, so it leaves out the energy to get away again afterwards. The binding energy is the free atom's and the empty sheet's, less that of the deepest minimum that counts, which needn't lie on the path. A height is over the sheet's middle plane, as that lies about the atom. The solid metal is bcc Nb.", "empty_sheet": {"cell": "B35N35", "unstrained_lattice_constant_A": 2.499, "faces_are_alike": true, "widest_straight_channel_radius_to_the_nuclei_A": 1.9, "buckling_A": 0.02, "cell_moment_muB": {"r²SCAN+rVV10": 0.0, "HSE06+rVV10": 0.0, "rev-vdW-DF2": 0.0, "RPBE": 0.0}, "highest_filled_and_lowest_empty_level_from_the_upper_vacuum_eV": {"r²SCAN+rVV10": [-6.04, -4.43], "HSE06+rVV10": [-6.59, -4.02]}, "about": "This is the lowest form that was found from starts near the plain cut. One whose atoms have hopped to other sites could be lower.", "largest_move_as_the_opening_relaxed_A": 0.24}, "free_atom_moment_muB": {"r²SCAN+rVV10": 5.0, "HSE06+rVV10": 5.0, "rev-vdW-DF2": 5.0, "RPBE": 5.0}, "outcome": "In r²SCAN+rVV10 the opening holds the atom 8.2 eV more tightly than the perfect sheet does, so getting away costs more than passing.", "energies": {"barrier_from_above_eV": {"r²SCAN+rVV10": 1.07, "HSE06+rVV10": 1.12, "rev-vdW-DF2": 1.08, "RPBE": 1.1}, "binding_energy_eV": {"r²SCAN+rVV10": 9.1, "HSE06+rVV10": 9.36, "rev-vdW-DF2": 9.41, "RPBE": 8.43}, "top_over_the_free_atom_eV": {"r²SCAN+rVV10": -8.03, "HSE06+rVV10": -8.24, "rev-vdW-DF2": -8.33, "RPBE": -7.33}, "deepest_minimum_over_the_solid_metal_eV": {"r²SCAN+rVV10": -2.33}, "top_over_the_solid_metal_eV": {"r²SCAN+rVV10": -1.26}, "deepest_minimum_over_an_adatom_on_the_perfect_sheet_eV": {"r²SCAN+rVV10": -8.17, "HSE06+rVV10": -8.44, "rev-vdW-DF2": -8.37, "RPBE": -7.97}, "top_over_an_adatom_on_the_perfect_sheet_eV": {"r²SCAN+rVV10": -7.1, "HSE06+rVV10": -7.32, "rev-vdW-DF2": -7.29, "RPBE": -6.86}}, "agreement": {"barrier_from_above": "The 4 functionals span 0.05 eV (5% of r²SCAN+rVV10's value), and agree on the sign.", "binding_energy": "The 4 functionals span 0.98 eV (11% of r²SCAN+rVV10's value), and agree on the sign.", "top_over_the_free_atom": "The 4 functionals span 1.00 eV (12% of r²SCAN+rVV10's value), and agree on the sign."}, "rates": {"about": "log₁₀ of the passages a second of an atom at the upper landing, by Arrhenius's law with an assumed, and not calculated, attempt frequency of 10¹³ per second. It leaves out getting away on the far side, and the atom's leaving by easier ways.", "at_100_C": {"r²SCAN+rVV10": -1.5, "HSE06+rVV10": -2.1, "rev-vdW-DF2": -1.6, "RPBE": -1.9, "spread_in_decades": 0.7}, "at_400_C": {"r²SCAN+rVV10": 5.0, "HSE06+rVV10": 4.6, "rev-vdW-DF2": 4.9, "RPBE": 4.8, "spread_in_decades": 0.4}}, "landing_from_above": {"height_A": 1.08, "nearest_neighbours_A": {"N": [2.01, 2.01], "B": [2.3, 2.3]}, "guest_hirshfeld_moment_muB": 0.92, "guest_bader_charge_e": 1.48, "largest_move_of_a_sheet_atom_A": 0.47, "cell_moment_muB": {"r²SCAN+rVV10": 1.0, "HSE06+rVV10": 1.0, "rev-vdW-DF2": 1.0, "RPBE": 1.0}, "highest_filled_and_lowest_empty_level_from_the_upper_vacuum_eV": {"r²SCAN+rVV10": [-4.15, -2.8], "HSE06+rVV10": [-4.69, -2.55]}}, "top_of_the_path": {"height_A": 0.0, "nearest_neighbours_A": {"N": [1.95, 1.95], "B": [2.21, 2.22, 2.6, 2.61]}, "guest_hirshfeld_moment_muB": 0.82, "guest_bader_charge_e": 1.56, "largest_move_of_a_sheet_atom_A": 0.76, "cell_moment_muB": {"r²SCAN+rVV10": 1.0, "HSE06+rVV10": 1.0, "rev-vdW-DF2": 1.0, "RPBE": 1.0}, "highest_filled_and_lowest_empty_level_from_the_upper_vacuum_eV": {"r²SCAN+rVV10": [-4.29, -2.58], "HSE06+rVV10": [-4.77, -2.39]}, "energy_of_bending_the_sheet_alone_eV": 2.1}, "path": {"about": "From above to below, in r²SCAN+rVV10. Energies count from the landing from above, and the images' include the smearing's entropy.", "steps": [{"minimum_eV": 0.0, "height_A": 1.08, "nearest_neighbours_A": {"N": [2.01, 2.01], "B": [2.3, 2.3]}}, {"hop": "climbed", "top_eV": 1.07, "images_height_A": [1.08, 0.94, 0.0, -0.93, -1.08], "images_eV": [0.0, 0.12, 1.07, 0.12, 0.0], "images_cell_moment_muB": [1.0, 1.0, 1.0, 1.0, 1.0]}, {"minimum_eV": 0.0, "height_A": -1.08, "nearest_neighbours_A": {"N": [2.01, 2.01], "B": [2.3, 2.3]}}], "crosses_this_far_from_the_axis_A": 0.4}, "structures": {"about": "Cartesian positions in Å, from r²SCAN+rVV10, of the guest and of 24 of the sheet's atoms about its way.", "cell": [[14.996, 0.0, 0.0], [-7.498, 12.987, 0.0], [0.0, 0.0, 14.0]], "empty": ["B -1.95 2.53 0.00", "N -0.71 1.88 0.00", "N -1.90 3.98 0.00", "B 1.90 -3.95 0.00", "B 0.79 -1.63 0.00", "N 1.93 -2.51 0.00", "B 1.81 0.13 0.00", "N 3.14 -0.41 0.00", "B 0.60 2.41 0.00", "N 1.81 1.63 0.00", "B -0.63 4.66 0.00", "N 0.61 3.90 0.00", "B 3.19 -1.84 0.00", "B 4.37 0.33 0.00", "B 3.07 2.43 0.00", "N -4.39 -0.34 0.00", "B -4.35 -1.78 0.00", "N -3.07 -2.48 0.00", "B -3.17 0.42 0.00", "N -1.98 -0.32 -0.01", "N -3.20 1.85 0.00", "B -0.57 -3.87 0.00", "B -1.79 -1.72 0.00", "N -0.51 -2.38 0.00"], "landing_from_above": ["Nb -0.21 0.11 1.31", "B -1.84 2.53 0.27", "N -0.56 1.88 0.42", "N -1.86 3.97 0.09", "B 1.86 -3.96 0.06", "B 0.56 -1.83 0.35", "N 1.84 -2.52 0.21", "B 1.87 0.43 0.36", "N 3.10 -0.33 0.22", "B 0.66 2.58 0.14", "N 1.91 1.85 0.10", "B -0.62 4.70 -0.02", "N 0.64 4.00 -0.06", "B 3.09 -1.78 0.20", "B 4.36 0.37 0.06", "B 3.15 2.55 -0.06", "N -4.37 -0.37 0.08", "B -4.38 -1.81 -0.03", "N -3.15 -2.55 -0.06", "B -3.11 0.33 0.26", "N -1.91 -0.45 0.41", "N -3.09 1.78 0.26", "B -0.63 -4.01 -0.06", "B -1.91 -1.86 0.13", "N -0.65 -2.58 0.10"], "top_of_the_path": ["Nb -0.31 0.18 0.01", "B -1.88 2.55 0.34", "N -0.62 1.95 0.75", "N -1.88 3.99 0.24", "B 1.88 -3.97 0.11", "B 0.66 -1.79 0.28", "N 1.89 -2.53 0.21", "B 1.88 0.32 -0.27", "N 3.13 -0.38 -0.20", "B 0.63 2.58 0.40", "N 1.85 1.76 0.16", "B -0.62 4.71 0.24", "N 0.64 4.00 0.26", "B 3.13 -1.81 0.00", "B 4.38 0.35 -0.11", "B 3.11 2.50 0.09", "N -4.39 -0.37 -0.24", "B -4.39 -1.81 -0.24", "N -3.14 -2.56 -0.26", "B -3.15 0.35 -0.32", "N -2.00 -0.44 -0.74", "N -3.09 1.78 0.01", "B -0.61 -3.95 -0.08", "B -1.91 -1.84 -0.40", "N -0.60 -2.48 -0.15"]}, "run_times": ["relaxation with r²SCAN+rVV10 in our DFT code (2 atoms): 4 s on 8 vCPUs (AMD EPYC).", "starting structures, relaxed by the learned potential PET-MAD-S 1.6 (70 atoms): 67 s on 4 vCPUs (AMD EPYC).", "r²SCAN+rVV10 relaxations in our DFT code, with searches for lower electronic states, 22 runs (70 to 71 atoms): 45 to 618 s each on 16 vCPUs (AMD EPYC, Intel Xeon).", "a search for resting places and paths, by the learned potential PET-MAD-S 1.6 (71 atoms): 714 s on 8 vCPUs (AMD EPYC).", "r²SCAN+rVV10 climbing elastic band in our DFT code, with a search for lower electronic states at its top, 2 runs (71 atoms): 462 to 674 s each on 16 vCPUs (AMD EPYC).", "single points in our DFT code, with searches for lower electronic states, by r²SCAN+rVV10, rev-vdW-DF2, RPBE, 4 runs (1 to 71 atoms): 66 to 166 s each on 16 vCPUs (AMD EPYC).", "HSE06+rVV10 single point in our DFT code, started from r²SCAN+rVV10's, with searches for lower electronic states, 4 runs (1 to 71 atoms): 16 to 27 s each on one H200.", "single points in our DFT code, with searches for lower electronic states, by r²SCAN+rVV10 (70 atoms): 39 s on 16 vCPUs (AMD EPYC).", "r²SCAN+rVV10 relaxation of the solid metal in our DFT code (1 atoms): 13 s on 8 vCPUs (AMD EPYC)."]}